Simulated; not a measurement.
{"kind": "the pinning of a ferroelectric domain wall by a point defect", "material": "PbTiO₃", "phase": "the tetragonal perovskite (P4mm), whose non-polar parent is cubic", "condition": "a bulk crystal with a and b held at SrTiO₃'s measured lattice constant (doi:10.1007/s002690000103) and c relaxed, as in an epitaxial film", "wall": "180° wall on (100)", "defect": "Sn in place of Ti, neutral", "site": "at (0.5, 0.5, 0.5) of the non-polar parent's cell", "method": "Plane-wave PAW DFT at 0 K, with no applied field and no zero-point energy, in our DFT code, whose builds are named with the runs below. The main method is r²SCAN+rVV10, on whose forces the structures were relaxed. The periodic cell has 180 sites and two walls, and is 35 Å long. Its vectors are held at the clean cell's, midway through a step. The defect repeats every 7.8 Å along the wall, one to 65 Å², and every energy is for that area. One wall was put at 4 places, 3.9 Å apart. At each, the defect began on its own site, wherever the switching had carried that, and its diffusion wasn't searched. Deep in a domain the defect lies 9.8 Å or more from either wall. Each time DFT relaxed it, the learned potential PET-MAD then relaxed 11 shaken copies, and DFT tried the lowest other forms that it found, and those from the wall's other places, if any. A wall's stated distance leaves out any slide or lean of under a fifth of a step. At its lowest place, the host's moves and any empty site count from a clean cell whose wall lies only about there, which can shift them by 0.1 Å or more. A climbing elastic band joins each place to the next. It began on the clean wall's path, and on another too where PET-MAD found a lower one from other orders of the moving rows. The wall was held flat, so that all the rows of atoms in one plane reverse together, and PET-MAD proposed the band's steps. A wall that moves row by row meets lower barriers. The values in r²SCAN, PBEsol, LDA and HSE06 are single points on the main method's structures, which tend to agree better than separate relaxations would. In one test such points' barriers in the LDA and HSE06 changed by 15 mJ/m² with the cell's length, or about a fifth of a typical 180° wall's. Our DFT code's energies are on a shifted 3×3×1 k-mesh, where the relaxations and the images of the bands had 2×2×1, at a cutoff of 540 eV (510 in HSE06). Its search for lower electronic states was on for each of those points, which were closed shells, without spin.", "numerical_checks": "For 55 cases in AlN, GaN and ZnO, a cell of 1.5 or 2 times the area, with longer columns, changed 54 bindings by 0.012 eV on average (7% of their mean size, and 0.15 eV at most, though some under 0.04 eV rose by half or more), and one by 0.22 eV, or 46% (GaN's N vacancy with a charge of +3, which took another form in the wider cell). But the barrier through the defect, less the clean wall's, fell in 46 of the 47 that have one, on average by about 100% of its mean size, and in nine enough to change its sign. For three defects in PbTiO₃, at 2.25 times the area, those two changes were 27% and 87%. For six at HfO₂'s Pbca wall, at twice the area, they were 7% and 104%, and for a charged vacancy the second changed sign. At another of HfO₂'s (010) walls three bindings fell by 8 to 38%, most for a charged vacancy that had held the wall partway through a step. So barriers, and such bindings, hold only for the cell that is named. Other walls of fluorites, and the niobates, hadn't been compared so. In 16 cases VASP's bindings on the same structures differed by 4% on average. Three times as many shaken copies changed none of 15 defects in AlN, HfO₂ and PbTiO₃ by over 1 meV, but shakes can miss a lower form altogether. Only fluorites can have had such starts, and the method says if they did. ", "series": ["The 180° wall on (100), in PbTiO₃, a bulk crystal with a and b held at SrTiO₃'s measured lattice constant (doi:10.1007/s002690000103) and c relaxed, as in an epitaxial film, with a defect at (0.5, 0.5, 0.5) of the non-polar parent's cell, in a supercell of 180 sites, changing the defect"], "lab_check": "No measured barrier or binding energy was found, nor any directly measured wall energy, so those are unchecked. The check on walls' widths was missed. In the main method PbTiO₃'s 90° wall has a width 2ξ of 3.5 Å, against 10 to 15 Å imaged at room temperature (65 to 77% less), and its energy of 70 mJ/m² is 40% above an estimate from those images (both as quoted in arXiv:cond-mat/0109257). Its 180° wall on SrTiO₃'s lattice goes from −90% to +90% in 1.4 cells, against 2 to 3 (arXiv:2209.01912). BaTiO₃'s 90° wall couldn't be compared, since its unstrained tetragonal phase is unstable at 0 K. PbTiO₃'s c/a is 1.086 in the main method and 1.167 in plain r²SCAN, against 1.064 at room temperature (2 and 10% more; doi:10.1107/S2052520616005114). Fe paired with an oxygen vacancy pins walls more than Nb does, as the hardening of PZT suggests (PMC5458888).", "frame": "The wall lies in the xy plane, with the domain A above it and B below, and a step moves it upwards, so that B grows. From the non-polar parent, A's cations are shifted against its anions towards +x, and B's towards −x, and at a 90° wall both towards +z as well. A row is a line of atoms along x.", "meanings": "The binding energy is how far the lowest of the wall's places lies below the defect deep in the domain that it prefers. It's about zero or negative for a defect that repels the wall. The highest climb is the largest rise from any place to a later one as the wall passes, where steps beyond those calculated are taken to have the clean barrier.", "binding_energy_eV": {"r²SCAN+rVV10": 0.112, "r²SCAN": 0.115, "PBEsol": 0.095, "LDA": 0.107, "HSE06": 0.133}, "energy_deep_in_B_less_that_deep_in_A_eV": {"r²SCAN+rVV10": 0.001, "r²SCAN": 0.001, "PBEsol": 0.001, "LDA": 0.002, "HSE06": 0.002}, "clean_wall's_barrier_eV": {"r²SCAN+rVV10": 0.335, "r²SCAN": 0.349, "PBEsol": 0.336, "LDA": 0.379, "HSE06": 0.417}, "barrier_of_the_step_through_the_defect_upwards_and_downwards_eV": {"r²SCAN+rVV10": [0.199, 0.199], "r²SCAN": [0.21, 0.209], "PBEsol": [0.206, 0.205], "LDA": [0.242, 0.242], "HSE06": [0.264, 0.264]}, "highest_climb_to_pass_the_defect_upwards_and_downwards_eV": {"r²SCAN+rVV10": [0.448, 0.447], "r²SCAN": [0.464, 0.463], "PBEsol": [0.431, 0.431], "LDA": [0.488, 0.486], "HSE06": [0.552, 0.55]}, "agreement": "The methods agree on the sign of the defect's binding energy to the wall, and span 29% of the largest value. The methods agree on the sign of the barrier of the step through the defect, as the mean of its two directions, less the clean wall's, and span 14% of the largest value. The methods agree on the sign of the highest climb to pass the defect, in the harder direction, less the clean wall's barrier, and span 29% of the largest value.", "as_the_wall_passes": {"states": ["defect deep in A", "wall 5.9 Å below the defect", "top of band 1", "wall 2.0 Å below the defect", "top of band 2", "wall 2.0 Å above the defect", "top of band 3", "wall 5.9 Å above the defect", "defect deep in B"], "energies_eV": {"r²SCAN+rVV10": [0.0, -0.001, 0.273, -0.112, 0.087, -0.112, 0.273, -0.001, 0.001], "r²SCAN": [0.0, -0.001, 0.283, -0.115, 0.095, -0.115, 0.283, -0.001, 0.001], "PBEsol": [0.0, -0.001, 0.28, -0.095, 0.111, -0.094, 0.28, 0.0, 0.001], "LDA": [0.0, -0.001, 0.305, -0.107, 0.135, -0.107, 0.306, 0.001, 0.002], "HSE06": [0.0, -0.001, 0.335, -0.133, 0.132, -0.132, 0.335, 0.0, 0.002]}}, "in_r²SCAN+rVV10": {"clean_wall_energy_mJ_per_m2": 177, "single_domain": {"lattice_Å": {"a": 3.905, "c": 4.133}, "tensile_stress_GPa": {"a": 1.4, "c": 0.0}, "change_of_polarisation_as_the_wall_passes_by_Berry_phases_µC_per_cm2": 180.6}, "deep_in_A": {"Sn in place of Ti": {"distances_to_the_nearest_counter_ions_Å": [2.0, 2.03, 2.03, 2.04, 2.04, 2.22], "Bader_charge": 2.59}, "furthest_move_of_a_host_atom": "O, by 0.12 Å"}, "deep_in_B": {"Sn in place of Ti": {"distances_to_the_nearest_counter_ions_Å": [2.0, 2.03, 2.03, 2.04, 2.04, 2.22], "Bader_charge": 2.59}, "furthest_move_of_a_host_atom": "O, by 0.12 Å"}, "at_the_lowest_of_the_wall's_places": {"Sn in place of Ti": {"distances_to_the_nearest_counter_ions_Å": [2.01, 2.03, 2.03, 2.04, 2.07, 2.16], "Bader_charge": 2.6}, "furthest_move_of_a_host_atom": "O, by 0.13 Å"}}, "from_the_last_filled_level_to_the_first_empty_one_on_the_k-mesh_deep_in_A_deep_in_B_and_at_the_lowest_place_eV": {"r²SCAN+rVV10": [2.44, 2.44, 2.43], "HSE06": [3.33, 3.33, 3.31], "with_the_walls_and_no_defect": {"r²SCAN+rVV10": 2.45, "HSE06": 3.34}}, "structure_in_r²SCAN+rVV10": {"about": "The atoms within 3.9 Å of the defect at the lowest of the wall's places, in Å from it.", "atoms": ["Sn 0.000 0.000 0.000", "O -0.093 2.003 0.043", "O -0.152 -2.023 0.012", "O 0.121 -0.037 -2.030", "O -0.198 -0.034 2.029", "O 2.068 -0.110 -0.030", "O -2.158 -0.005 -0.054", "Pb 2.050 -1.749 -1.928", "Pb -1.784 -1.989 2.015", "Pb -1.777 2.033 2.001", "Pb 1.908 2.070 -2.029", "Pb -2.276 -1.856 -1.999", "Pb 2.387 -1.899 1.924", "Pb -2.209 2.127 -1.994", "Pb 2.383 1.978 1.957", "Ti 0.161 -3.890 -0.014"]}, "run_times": ["r²SCAN+rVV10 relaxation of the unit cell in our DFT code, with starts or steps proposed by the learned potential PET-MAD, and its Berry phases, 2 runs (5 atoms): 31 to 37 s each on 8 vCPUs (AMD EPYC).", "r²SCAN+rVV10 relaxations and elastic bands of a clean wall in our DFT code, with starts or steps proposed by the learned potential PET-MAD (45 atoms): 1,074 s on 8 vCPUs (AMD EPYC).", "r²SCAN+rVV10 single points in our DFT code, with a search for lower electronic states (45 atoms): 263 s on 8 vCPUs (AMD EPYC).", "r²SCAN+rVV10 relaxations and elastic bands of the clean wall in the defect's cell, in our DFT code, with starts or steps proposed by the learned potential PET-MAD (180 atoms): 1,959 s on 16 vCPUs (AMD EPYC).", "r²SCAN+rVV10 relaxations of the defect with the wall at one place, in our DFT code, with starts or steps proposed by the learned potential PET-MAD, 6 runs (180 atoms): 229 to 652 s each on 16 vCPUs (AMD EPYC).", "r²SCAN+rVV10 relaxations in our DFT code, where the defect's forms at the wall's places differed, from each other's: 9 s on 16 vCPUs (AMD EPYC).", "r²SCAN+rVV10 elastic bands of one step of the wall, in our DFT code, with starts or steps proposed by the learned potential PET-MAD, 3 runs (180 atoms): 1,412 to 1,584 s each on 16 vCPUs (AMD EPYC, Intel Xeon).", "r²SCAN+rVV10 single points in our DFT code, with a search for lower electronic states, 2 runs (180 atoms): 2,057 to 3,626 s each on 16 vCPUs (AMD EPYC, AMD EPYC 9755).", "r²SCAN single points in our DFT code, with a search for lower electronic states, 2 runs (180 atoms): 1,977 to 3,236 s each on 16 vCPUs (AMD EPYC, Intel Xeon 6975P-C).", "PBEsol single points in our DFT code, with a search for lower electronic states, 2 runs (180 atoms): 988 to 1,201 s each on 16 vCPUs (Intel Xeon, Intel Xeon 6975P-C).", "LDA single points in our DFT code, with a search for lower electronic states, 2 runs (180 atoms): 327 to 964 s each on 16 vCPUs (AMD EPYC, Intel Xeon 6975P-C).", "HSE06 single points in our DFT code, with a search for lower electronic states, 2 runs (180 atoms): 245 to 429 s each on one H100."]}